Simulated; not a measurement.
{"material": "amorphous Al₀.₉Ga₀.₁O₁.₅ on InAlAs₂", "family": "amorphous insulators on silicon, germanium and other cubic channels", "design": {"channel": "InAlAs2", "host": "Al", "guest": "Ga", "share": 0.1, "nitrogen": 0}, "what": "band alignment of amorphous Al₀.₉Ga₀.₁O₁.₅ and InAlAs₂(001), as the mean of 10 stacks", "method": "A stack is periodic, with two abrupt interfaces on InAlAs₂(001), and has no native oxide, interlayer or hydrogen. No fixed charge is added. Both of the channel's faces end in Al and In. The insulator has just enough extra anions to take the electrons of the faces' cut bonds. The channel is an unstrained, ordered cell of eight atoms, and not a random alloy. The insulator was melted and quenched between the faces by the learned potential PET-MAD, with every mass set to 25 u, under restraints that keep the channel whole, its back bonds free of anions, the anions apart and the film unpolarised. Then r²SCAN relaxed it for up to about eight steps at one k-point, with the channel's inner planes held, and lined up the two sides by the potentials at their atoms. The insulator's edges are medians over 6 cells of the glass alone, which PET-MAD quenched and r²SCAN relaxed. They are from PBE0 with 1/ε∞ of exact exchange, in one snapshot of PET-MAD's zero-point and 300 K vibrations. The channel's edges are HSE06's at r²SCAN's lattice, with the valence edge raised as spin–orbit coupling raises r²SCAN's. The code is our DFT code, but for the channel's lattice and spin–orbit shift and the glass's ε∞, which are VASP's. VASP is version 6.6.1, in our patched build r9 for the channel, and our patched build r10 for the permittivity. Stacks and cells of the glass are tested by their structures, with limits of our own, and those that fail are left out of the means. A stack fails if no chain of bonds leads through its insulator, if it holds a molecule of N₂, or if it partly crystallised. A cell of the glass fails for either of the last two reasons, and also counts as partly crystallised if neighbouring cations' bond-order vectors q₆ overlap by over 0.5 on average. One with a bond between two anions is also run in r²SCAN on 2×2×2 k-points, and fails unless it has a gap of at least 0.5 eV there. Any that fail several tests are counted under only one. The method's own check against measurements was made without these tests. PET-MAD gives forces in two ways, as the gradient of its energy and by a quicker direct prediction, which needn't agree with it. The glass alone was quenched with the gradient. The stacks, and the glasses in the method's own check against measurements, were quenched with the direct forces. On average, the middles of the stacks' films are 92% as dense as the glass. The optical permittivity is from r²SCAN in VASP.", "check_against_measurements": {"summary": "This method failed its check, against internal photoemission from one group on 12 channels and photoemission from seven groups on silicon. Between channels, a change in the insulator's conduction edge over the channel's valence edge was 0.68 eV off (root mean square), where 0.5 was allowed and predicting no change gives 0.70. A change of insulator was 0.69 eV off for electrons, against 0.64, and 0.87 for holes, against 0.92. Without silica, both were about twice as far off as predicting no change. Against internal photoemission, the conduction edges of insulators other than silica lay 0.5 eV too low on silicon, on average, and 0.5 eV too high on germanium. Barriers for holes were 0.7 eV too high on average, and Al₂O₃'s and HfO₂'s on silicon 0.9 to 2.3 eV too high. Nine of the alloy channels weren't compared, SiGe among them. The channel's gap, which the barrier for electrons subtracts, is unchecked, as are the density, the permittivity and the bonds.", "properties": {}}, "caveats": ["The potential feels no long-range field, and it sets where the ions near the interface end up, and so the interface's dipole. Melting eight pairs again in r²SCAN moved their mean barriers by up to 0.7 eV, and the standard errors leave that out.", "A stack has a gap if r²SCAN gives it over 0.3 eV at its one k-point. The others are averaged in, and the mean is unsound if they are the majority.", "By our own rule, a cell is partly crystallised if its cations' strongest Bragg peak is over half a perfect crystal's. Glassy ones have 0.15 to 0.4 of it, and some lie between.", "The hybrid's gaps of these glasses can miss those of real films by about 2 eV either way. Silica's is 9.9 eV against a measured 8.9 (Afanas'ev and Stesmans, 2000)."], "against_photoemission": "This very pair wasn't compared. In the check's Al₂O₃ on InAlAs₂, the insulator's conduction edge over the channel's valence edge is 0.50 eV below one group's measured value, and the barrier for holes is 1.56 eV above what follows from that group's gap of the insulator. This design may miss by another amount.", "percent_of_stacks_with_a_gap": 100.0, "channel_gap_ev": 1.361, "values": {"electron_barrier_ev": 1.417, "hole_barrier_ev": 3.955, "insulator_gap_ev": 6.732, "density_g_cm3": 3.172, "optical_permittivity": 2.747}, "standard_errors_of_sampling": {"electron_barrier_ev": 0.111, "hole_barrier_ev": 0.15, "insulator_gap_ev": 0.1, "density_g_cm3": 0.042, "optical_permittivity": 0.021}, "standard_deviation_between_stacks_ev": 0.343, "with_the_glass_edges_from": {"r2scan": {"electron_barrier_ev": 0.54, "hole_barrier_ev": 2.015}, "hse06": {"electron_barrier_ev": 0.808, "hole_barrier_ev": 2.88}, "dielectric_dependent_pbe0_at_rest": {"electron_barrier_ev": 1.537, "hole_barrier_ev": 4.037}}, "tests_of_the_structures": {"stacks": {"calculated": 10, "passed": 10}, "cells_of_the_glass": {"calculated": 6, "passed": 6}}, "definitions": "The barrier for holes is the channel's valence edge less the insulator's, and that for electrons is the insulator's conduction edge less the channel's. By our own rule, the glass's valence edge passes over one filled level for every 20 anions, which in oxides usually puts it 0.2 to 0.7 eV under the highest, and with nitrogen can put it further. Its conduction edge passes over up to as many empty levels that are spread over fewer than ten atoms.", "run_times": ["r²SCAN and HSE06 on the channel's crystal in our DFT code (8 atoms): 322 s on 16 vCPUs (Intel Xeon).", "melt and quench of the insulator on the channel with PET-MAD, 10 runs (270 atoms): 1,144 to 2,047 s each on 16 vCPUs (AMD EPYC).", "r²SCAN relaxation of the stack in our DFT code, 10 runs (270 atoms): 190 to 489 s each on 16 vCPUs (AMD EPYC, Intel Xeon).", "melt, quench and vibrations of the glass with PET-MAD, on its energy's gradient, 6 runs (125 atoms): 6,760 to 6,919 s each on 4 vCPUs (AMD EPYC).", "r²SCAN relaxation of the glass in our DFT code, 6 runs (125 atoms): 109 to 301 s each on 16 vCPUs (AMD EPYC).", "levels of the glass in our DFT code, once with HSE06 and twice with dielectric-dependent PBE0, 6 runs (125 atoms): 171 to 451 s each on 16 vCPUs (AMD EPYC, Intel Xeon)."]}